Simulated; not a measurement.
{"formula": "C7H4OCl2", "space_group": "P2_1", "property": "refractive index and optical absorption", "method": {"name": "r²SCAN+rVV10 by independent particles, moved to HSE06's gap, without excitons, local fields, phonons or spin–orbit coupling", "program": "dft", "known_error": "In our tests on three crystals of molecules or rare-gas atoms the refractive index was 6 to 9% too high, partly because their relaxed cells are denser than the measured ones."}, "notes": ["Local fields, which are strong in a molecule or a molecular ion, would lower the index most along its bonds, and can halve the birefringence, though they hardly changed a carbonate's.", "The onsets rest on HSE06's gap, which is too narrow in such crystals, and leave out excitons, which lower a real edge and so take back much of that error, or reverse it. In our two tests, that gap lay 0.3 and 0.4 eV above the measured edge of absorption.", "Coordinates of k are in the reciprocal axes of the conventional cell.", "The remaining notes are on the crystal's structure and ground state.", "In a crystal of molecules, the gap in r²SCAN+rVV10 was typically 35 to 45% narrower than by G₀W₀ in our tests."], "values": {"refractive_index_at_long_wavelengths": 1.86, "electronic_permittivity": 3.46, "refractive_index_at_589_nm": 1.93, "refractive_index_at_589_nm_by_polarisation": {"at 29° from a": 1.55, "along b": 2.09, "at 26° from c": 2.11}, "birefringence_at_long_wavelengths": 0.478, "birefringence_at_589_nm": 0.562, "abbe_number": 15, "onset_of_direct_absorption_at_1_per_μm_eV": 3.62, "onset_above_band_gap_eV": 0.04, "onset_of_direct_absorption_at_10_per_μm_eV": 3.67, "direct_absorption_at_589_nm_per_μm": 0, "efficiency_of_an_ideal_solar_cell_0.5_μm_thick_by_direct_absorption_percent": 0.8}, "structure": {"cell": {"a": 3.729, "b": 14.838, "c": 6.103, "beta": 92.79}, "sites": [["C", "2a", 0.0373, 0, 0.3896], ["C", "2a", 0.1154, 0.8383, 0.2999], ["C", "2a", 0.1552, 0.9289, 0.2431], ["C", "2a", 0.2208, 0.7715, 0.1587], ["C", "2a", 0.3012, 0.9523, 0.0448], ["C", "2a", 0.363, 0.7958, 0.9583], ["C", "2a", 0.4032, 0.8858, 0.9015], ["H", "2a", 0.0001, 0.8207, 0.4538], ["H", "2a", 0.0946, 0.0697, 0.336], ["H", "2a", 0.3318, 0.0228, 1.0012], ["H", "2a", 0.5193, 0.903, 0.7479], ["O", "2a", 0.1175, 0.4865, 0.4425], ["Cl", "2a", 0.1752, 0.66, 0.2313], ["Cl", "2a", 0.4925, 0.7145, 0.7767]], "relaxed_in": "r²SCAN+rVV10", "starting_structure": "a measured one from the Crystallography Open Database"}, "ground_state": {"method": "r²SCAN+rVV10", "program": "dft", "energy_above_hull_meV_per_atom": 280, "magnetic_order": "none"}, "notes_on_the_results": {"notes": ["Every transition is moved up by 0.79 eV, which makes the least direct gap 3.62 eV, as in HSE06. The band gap in HSE06 is 3.58 eV, and without phonons nothing is absorbed between the two.", "The transition across r²SCAN+rVV10's least direct gap, at the zone-boundary point k = (0, 0, 0.5), is weak: its Kane energy 2|p|²/m is 0.89 eV, as a mean over polarisations. That is summed over the 2 transitions within about 0.03 eV of the lowest. The first transition at that point whose mean Kane energy is 1 eV or more lies 0.79 eV higher. But absorption is strong just above that gap, so the transition across the least direct gap doesn't describe the edge.", "Some polarisation reaches 1 per μm at 3.62 eV, and at 4.17 eV all of them do, a spread of 0.55 eV. The first polarisation lies at 42° from c and the last at 31° from a, 76° apart.", "Up to 11 eV, the mean ε₂, smoothed by 0.1 eV, has 6 peaks, of which the lowest in energy and the most prominent are 5.6 at 4.5 eV, 4.5 at 6.0 eV, 1.6 at 6.5 eV and 1.9 at 10.1 eV."]}, "run_times": {"this_property": ["HSE06 single point with band energies (28 atoms, 30 k-points, bands at 6 k-points): 27 s on 16 vCPUs (AMD EPYC).", "r²SCAN+rVV10 single point with independent-particle optics (28 atoms, 48 k-points, 12-point k-mesh for the optics, 129 bands, k·p interpolation between the k-points): 21 s on 16 vCPUs (AMD EPYC).", "r²SCAN+rVV10 single point with independent-particle optics (28 atoms, 48 k-points, 1 k-point for the optics, 42 empty bands): 39 s on 16 vCPUs (Intel Xeon).", "Together these used 23 vCPU-minutes."]}}